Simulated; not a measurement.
{"formula": "Sc2CuAl", "space_group": "Amm2", "property": "plasma frequency and Fermi velocity", "method": {"name": "r²SCAN", "program": "The DFT code and BoltzTraP2 26.3.1", "known_error": "In our tests on 28 metals, its plasma frequencies missed the measured ones by 13% in the median and were mostly too high, most of all in the magnets Fe and FeSn, at 1.7 and 2.6 times the measured."}, "notes": ["BoltzTraP2 interpolated the bands from 428 irreducible k-points. The sums over the Fermi surface are at 300 K, without spin–orbit coupling. The plasma frequency is Drude's, unscreened. All electrons are taken to have one mean free path λ, which isn't calculated. Correlations that make electrons heavier are left out.", "These are the figures of the magnetic order that is given, and can change much with that order."], "caution": "The crystal's structure or ground state is in some doubt; see the notes after the results.", "structure": {"cell": {"a": 4.254, "b": 3.356, "c": 10.655}, "sites": [["Sc", "2a", 0, 0, 0], ["Sc", "2b", 0.5, 0, 0.3115], ["Cu", "2a", 0, 0, 0.725], ["Al", "2b", 0.5, 0, 0.5904]], "relaxed_in": "r²SCAN", "starting_structure": "a calculated one from the Alexandria database"}, "values": {"plasma_frequency_eV": 3.55, "rms_fermi_velocity_1e5_m_per_s": 3.59, "resistivity_times_mean_free_path_1e-16_ohm_m2": 15.2, "lowest_plasma_frequency_eV": 2.67, "highest_plasma_frequency_eV": 4.71, "resistivity_times_mean_free_path_along_best_axis_1e-16_ohm_m2": 9.73, "resistivity_times_mean_free_path_along_worst_axis_1e-16_ohm_m2": 25.2, "spin_polarisation_of_current_percent": -9}, "ground_state": {"method": "r²SCAN", "program": "dft", "energy_above_hull_meV_per_atom": 74, "magnetic_order": "ferromagnetic", "kind_of_order_is_decided_in_this_method": false}, "notes_on_the_results": {"notes": ["The plasma frequency is 4.71 eV along b, 2.92 along a and 2.67 along c, with a root mean square of 3.55.", "The resistivity times λ is 9.73 × 10⁻¹⁶ Ω m² along b, 18.4 along a and 25.2 along c, with a harmonic mean of 15.2.", "The mean plasma frequency is 2.40 eV for the majority spin and 2.62 eV for the minority spin, which add in squares. In these sums the two spins have 0.46 and 0.26 states per eV and atom, with root-mean-square velocities of 3.03 and 4.39 × 10⁵ m/s. With one relaxation time, the current's spin polarisation is 9%, in favour of the minority spin.", "The remaining notes are on the crystal's structure and ground state.", "Another structure of this formula, one from Alexandria in space group P4/mmm, lies 61 meV per atom below the crystal.", "The magnetic order is undecided, since the lowest states are too close to rank with confidence. DFT often gives a metal weak moments that the real one lacks, so this one's may not be real."]}, "run_times": {"this_property": ["r²SCAN single point with band energies, 3 runs (4 atoms, 3,000 k-points, spin-polarised): from 45 s (bands at 428 k-points) to 69 s (bands at 192 k-points) on 16 vCPUs (Intel Xeon), summing to 3.0 min.", "BoltzTraP2, band interpolation and Boltzmann transport, 2 runs (4 atoms, 9 bands): 7 s (192 irreducible k-points) and 8 s (428 irreducible k-points) on 4 vCPUs (AMD EPYC).", "Together these used 48 vCPU-minutes."]}}